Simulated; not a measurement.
{"series": "A molecule breaks one of a surface atom's bonds (the etchant: HF; the surface: Si(100)-(2×1), with one H on each dimer atom; the site: 1; the bond: to *SiH (a dimer bond); the atom's end groups: F; the atom's bonds to the solid: 3; the atom's replaced neighbours: 1 Ge)", "what_changes": "the proton's relay", "about": "These values are gathered from the members' own records, and the series may have further members that aren't given here. A pair of members is compared in the methods that have both. The methods disagree on it if two put it in opposite orders, each by more than any stated margin, and it's otherwise too close to tell if one is within that margin. Signs are counted likewise. A percentage is null where the mean size is within the margin. Agreement between methods doesn't show that they're right.", "quantities": [{"quantity": "the barrier from the lowest earlier minimum on the surface to the saddle, in eV", "methods_and_checks": [{"for": ["H₂O"], "about": "Plane-wave PAW DFT on slabs in the DFT code, with no zero-point terms. A learned potential proposed the structures, r²SCAN+rVV10 converged them, and any other method is a single point on those. Where 17 saddles from the same search were set against experiments, mostly for small molecules on silicon and metals, r²SCAN+rVV10's energy from the gas was off by 0.38 eV on average (70% of their mean size), and too low in 16. Against seven measured activation energies of eliminations from silanes, halodisilanes and germanes in the gas, r²SCAN+rVV10 with zero-point terms was off by 0.18 eV on average (8%), and missed our mark on the changes between like reactions (0.28 eV off, or about 100% of their mean size). On those molecules ωB97M-V (7%) and CCSD(T) (5%) met our marks. The highest step of one atom's removal didn't predict the measured activation energies of eight whole etches of Si and SiO₂, and missed our mark. Three of those, all by halogens or their atoms, had a stage for which no path to a stable product was found, and the other five were off by 0.8 eV on average (about 80%). RPBE has no dispersion term, so can put a state that dispersion binds, as it does a large adsorbed molecule, far too high. The methods' agreement is therefore also counted without it."}, {"for": ["none"], "about": "Plane-wave PAW DFT on slabs in the DFT code, with no zero-point terms. A learned potential proposed the structures, r²SCAN+rVV10 converged them, and any other method is a single point on those. Where 17 saddles from the same search were set against experiments, mostly for small molecules on silicon and metals, r²SCAN+rVV10's energy from the gas was off by 0.38 eV on average (70% of their mean size), and too low in 16. Against seven measured activation energies of eliminations from silanes, halodisilanes and germanes in the gas, r²SCAN+rVV10 with zero-point terms was off by 0.18 eV on average (8%), and missed our mark on the changes between like reactions (0.28 eV off, or about 100% of their mean size). On those molecules ωB97M-V (7%) and CCSD(T) (5%) met our marks. The highest step of one atom's removal didn't predict the measured activation energies of eight whole etches of Si and SiO₂, and missed our mark. Three of those, all by halogens or their atoms, had a stage for which no path to a stable product was found, and the other five were off by 0.8 eV on average (about 80%). RPBE has no dispersion term, so can put a state that dispersion binds, as it does a large adsorbed molecule, far too high. The methods' agreement is therefore also counted without it. A value “on a cluster” is a hybrid's on the slab, corrected to the named method on a cluster that is cut from it, and so isn't independent of that hybrid's."}], "members": [{"member": "H₂O", "note": "Its own record lists a doubt.", "r²SCAN+rVV10": 1.09, "HSE06-D3(BJ)": 1.13, "rev-vdW-DF2": 1.09, "RPBE": 1.19, "ωB97M-V": 1.21}, {"member": "none", "note": "Its own record lists a doubt.", "r²SCAN+rVV10": 1.47, "CCSD(T) on a cluster": 1.76, "HSE06-D3(BJ)": 1.56, "rev-vdW-DF2": 1.41, "RPBE": 1.48, "ωB97M-V": 1.62}], "agreement": {"margin": 0.03, "all methods but RPBE and CCSD(T) on a cluster": {"on_each_member's_sign": {"agree": 2, "disagree": 0}, "on_each_pair's_order": {"agree": 1, "disagree": 0}}, "all methods": {"on_each_member's_sign": {"agree": 2, "disagree": 0}, "on_each_pair's_order": {"agree": 1, "disagree": 0}}, "HSE06-D3(BJ) against r²SCAN+rVV10": {"on_each_member's_sign": {"agree": 2, "disagree": 0}, "on_each_pair's_order": {"agree": 1, "disagree": 0}, "mean_difference": 0.065, "mean_absolute_difference_as_percent_of_the_mean_size": 5.1, "mean_absolute_difference_in_changes_between_members_as_percent_of_their_mean_size": 13.2}, "rev-vdW-DF2 against r²SCAN+rVV10": {"on_each_member's_sign": {"agree": 2, "disagree": 0}, "on_each_pair's_order": {"agree": 1, "disagree": 0}, "mean_difference": -0.03, "mean_absolute_difference_as_percent_of_the_mean_size": 2.3, "mean_absolute_difference_in_changes_between_members_as_percent_of_their_mean_size": 15.8}, "ωB97M-V against r²SCAN+rVV10": {"on_each_member's_sign": {"agree": 2, "disagree": 0}, "on_each_pair's_order": {"agree": 1, "disagree": 0}, "mean_difference": 0.135, "mean_absolute_difference_as_percent_of_the_mean_size": 10.5, "mean_absolute_difference_in_changes_between_members_as_percent_of_their_mean_size": 7.9}, "RPBE against r²SCAN+rVV10": {"on_each_member's_sign": {"agree": 2, "disagree": 0}, "on_each_pair's_order": {"agree": 1, "disagree": 0}, "mean_difference": 0.055, "mean_absolute_difference_as_percent_of_the_mean_size": 4.3, "mean_absolute_difference_in_changes_between_members_as_percent_of_their_mean_size": 23.7}}}, {"quantity": "the largest rise on the whole way from the reactants to the products, any desorption included, in eV", "methods_and_checks": [{"for": ["H₂O"], "about": "Plane-wave PAW DFT on slabs in the DFT code, with no zero-point terms. A learned potential proposed the structures, r²SCAN+rVV10 converged them, and any other method is a single point on those. Where 17 saddles from the same search were set against experiments, mostly for small molecules on silicon and metals, r²SCAN+rVV10's energy from the gas was off by 0.38 eV on average (70% of their mean size), and too low in 16. Against seven measured activation energies of eliminations from silanes, halodisilanes and germanes in the gas, r²SCAN+rVV10 with zero-point terms was off by 0.18 eV on average (8%), and missed our mark on the changes between like reactions (0.28 eV off, or about 100% of their mean size). On those molecules ωB97M-V (7%) and CCSD(T) (5%) met our marks. The highest step of one atom's removal didn't predict the measured activation energies of eight whole etches of Si and SiO₂, and missed our mark. Three of those, all by halogens or their atoms, had a stage for which no path to a stable product was found, and the other five were off by 0.8 eV on average (about 80%). RPBE has no dispersion term, so can put a state that dispersion binds, as it does a large adsorbed molecule, far too high. The methods' agreement is therefore also counted without it."}, {"for": ["none"], "about": "Plane-wave PAW DFT on slabs in the DFT code, with no zero-point terms. A learned potential proposed the structures, r²SCAN+rVV10 converged them, and any other method is a single point on those. Where 17 saddles from the same search were set against experiments, mostly for small molecules on silicon and metals, r²SCAN+rVV10's energy from the gas was off by 0.38 eV on average (70% of their mean size), and too low in 16. Against seven measured activation energies of eliminations from silanes, halodisilanes and germanes in the gas, r²SCAN+rVV10 with zero-point terms was off by 0.18 eV on average (8%), and missed our mark on the changes between like reactions (0.28 eV off, or about 100% of their mean size). On those molecules ωB97M-V (7%) and CCSD(T) (5%) met our marks. The highest step of one atom's removal didn't predict the measured activation energies of eight whole etches of Si and SiO₂, and missed our mark. Three of those, all by halogens or their atoms, had a stage for which no path to a stable product was found, and the other five were off by 0.8 eV on average (about 80%). RPBE has no dispersion term, so can put a state that dispersion binds, as it does a large adsorbed molecule, far too high. The methods' agreement is therefore also counted without it. A value “on a cluster” is a hybrid's on the slab, corrected to the named method on a cluster that is cut from it, and so isn't independent of that hybrid's."}], "members": [{"member": "H₂O", "note": "Its own record lists a doubt.", "r²SCAN+rVV10": 1.09, "HSE06-D3(BJ)": 1.13, "rev-vdW-DF2": 1.09, "RPBE": 1.19, "ωB97M-V": 1.21}, {"member": "none", "note": "Its own record lists a doubt.", "r²SCAN+rVV10": 1.47, "CCSD(T) on a cluster": 1.76, "HSE06-D3(BJ)": 1.56, "rev-vdW-DF2": 1.41, "RPBE": 1.48, "ωB97M-V": 1.62}], "agreement": {"margin": 0.03, "all methods but RPBE and CCSD(T) on a cluster": {"on_each_member's_sign": {"agree": 2, "disagree": 0}, "on_each_pair's_order": {"agree": 1, "disagree": 0}}, "all methods": {"on_each_member's_sign": {"agree": 2, "disagree": 0}, "on_each_pair's_order": {"agree": 1, "disagree": 0}}, "HSE06-D3(BJ) against r²SCAN+rVV10": {"on_each_member's_sign": {"agree": 2, "disagree": 0}, "on_each_pair's_order": {"agree": 1, "disagree": 0}, "mean_difference": 0.065, "mean_absolute_difference_as_percent_of_the_mean_size": 5.1, "mean_absolute_difference_in_changes_between_members_as_percent_of_their_mean_size": 13.2}, "rev-vdW-DF2 against r²SCAN+rVV10": {"on_each_member's_sign": {"agree": 2, "disagree": 0}, "on_each_pair's_order": {"agree": 1, "disagree": 0}, "mean_difference": -0.03, "mean_absolute_difference_as_percent_of_the_mean_size": 2.3, "mean_absolute_difference_in_changes_between_members_as_percent_of_their_mean_size": 15.8}, "ωB97M-V against r²SCAN+rVV10": {"on_each_member's_sign": {"agree": 2, "disagree": 0}, "on_each_pair's_order": {"agree": 1, "disagree": 0}, "mean_difference": 0.135, "mean_absolute_difference_as_percent_of_the_mean_size": 10.5, "mean_absolute_difference_in_changes_between_members_as_percent_of_their_mean_size": 7.9}, "RPBE against r²SCAN+rVV10": {"on_each_member's_sign": {"agree": 2, "disagree": 0}, "on_each_pair's_order": {"agree": 1, "disagree": 0}, "mean_difference": 0.055, "mean_absolute_difference_as_percent_of_the_mean_size": 4.3, "mean_absolute_difference_in_changes_between_members_as_percent_of_their_mean_size": 23.7}}}, {"quantity": "the saddle's energy from the gas, in eV", "methods_and_checks": [{"for": ["H₂O"], "about": "Plane-wave PAW DFT on slabs in the DFT code, with no zero-point terms. A learned potential proposed the structures, r²SCAN+rVV10 converged them, and any other method is a single point on those. Where 17 saddles from the same search were set against experiments, mostly for small molecules on silicon and metals, r²SCAN+rVV10's energy from the gas was off by 0.38 eV on average (70% of their mean size), and too low in 16. Against seven measured activation energies of eliminations from silanes, halodisilanes and germanes in the gas, r²SCAN+rVV10 with zero-point terms was off by 0.18 eV on average (8%), and missed our mark on the changes between like reactions (0.28 eV off, or about 100% of their mean size). On those molecules ωB97M-V (7%) and CCSD(T) (5%) met our marks. The highest step of one atom's removal didn't predict the measured activation energies of eight whole etches of Si and SiO₂, and missed our mark. Three of those, all by halogens or their atoms, had a stage for which no path to a stable product was found, and the other five were off by 0.8 eV on average (about 80%). RPBE has no dispersion term, so can put a state that dispersion binds, as it does a large adsorbed molecule, far too high. The methods' agreement is therefore also counted without it."}, {"for": ["none"], "about": "Plane-wave PAW DFT on slabs in the DFT code, with no zero-point terms. A learned potential proposed the structures, r²SCAN+rVV10 converged them, and any other method is a single point on those. Where 17 saddles from the same search were set against experiments, mostly for small molecules on silicon and metals, r²SCAN+rVV10's energy from the gas was off by 0.38 eV on average (70% of their mean size), and too low in 16. Against seven measured activation energies of eliminations from silanes, halodisilanes and germanes in the gas, r²SCAN+rVV10 with zero-point terms was off by 0.18 eV on average (8%), and missed our mark on the changes between like reactions (0.28 eV off, or about 100% of their mean size). On those molecules ωB97M-V (7%) and CCSD(T) (5%) met our marks. The highest step of one atom's removal didn't predict the measured activation energies of eight whole etches of Si and SiO₂, and missed our mark. Three of those, all by halogens or their atoms, had a stage for which no path to a stable product was found, and the other five were off by 0.8 eV on average (about 80%). RPBE has no dispersion term, so can put a state that dispersion binds, as it does a large adsorbed molecule, far too high. The methods' agreement is therefore also counted without it. A value “on a cluster” is a hybrid's on the slab, corrected to the named method on a cluster that is cut from it, and so isn't independent of that hybrid's."}], "members": [{"member": "H₂O", "note": "Its own record lists a doubt.", "r²SCAN+rVV10": 0.17, "HSE06-D3(BJ)": 0.34, "rev-vdW-DF2": 0.29, "RPBE": 1.14, "ωB97M-V": 0.35}, {"member": "none", "note": "Its own record lists a doubt.", "r²SCAN+rVV10": 1.09, "CCSD(T) on a cluster": 1.41, "HSE06-D3(BJ)": 1.23, "rev-vdW-DF2": 1.07, "RPBE": 1.42, "ωB97M-V": 1.25}], "agreement": {"margin": 0.03, "all methods but RPBE and CCSD(T) on a cluster": {"on_each_member's_sign": {"agree": 2, "disagree": 0}, "on_each_pair's_order": {"agree": 1, "disagree": 0}}, "all methods": {"on_each_member's_sign": {"agree": 2, "disagree": 0}, "on_each_pair's_order": {"agree": 1, "disagree": 0}}, "HSE06-D3(BJ) against r²SCAN+rVV10": {"on_each_member's_sign": {"agree": 2, "disagree": 0}, "on_each_pair's_order": {"agree": 1, "disagree": 0}, "mean_difference": 0.155, "mean_absolute_difference_as_percent_of_the_mean_size": 24.6, "mean_absolute_difference_in_changes_between_members_as_percent_of_their_mean_size": 3.3}, "rev-vdW-DF2 against r²SCAN+rVV10": {"on_each_member's_sign": {"agree": 2, "disagree": 0}, "on_each_pair's_order": {"agree": 1, "disagree": 0}, "mean_difference": 0.05, "mean_absolute_difference_as_percent_of_the_mean_size": 11.1, "mean_absolute_difference_in_changes_between_members_as_percent_of_their_mean_size": 15.2}, "ωB97M-V against r²SCAN+rVV10": {"on_each_member's_sign": {"agree": 2, "disagree": 0}, "on_each_pair's_order": {"agree": 1, "disagree": 0}, "mean_difference": 0.17, "mean_absolute_difference_as_percent_of_the_mean_size": 27.0, "mean_absolute_difference_in_changes_between_members_as_percent_of_their_mean_size": 2.2}, "RPBE against r²SCAN+rVV10": {"on_each_member's_sign": {"agree": 2, "disagree": 0}, "on_each_pair's_order": {"agree": 1, "disagree": 0}, "mean_difference": 0.65, "mean_absolute_difference_as_percent_of_the_mean_size": 103.2, "mean_absolute_difference_in_changes_between_members_as_percent_of_their_mean_size": 69.6}}}, {"quantity": "the adsorption energy, in eV", "methods_and_checks": [{"for": ["H₂O"], "about": "Plane-wave PAW DFT on slabs in the DFT code, with no zero-point terms. A learned potential proposed the structures, r²SCAN+rVV10 converged them, and any other method is a single point on those. Where 17 saddles from the same search were set against experiments, mostly for small molecules on silicon and metals, r²SCAN+rVV10's energy from the gas was off by 0.38 eV on average (70% of their mean size), and too low in 16. Against seven measured activation energies of eliminations from silanes, halodisilanes and germanes in the gas, r²SCAN+rVV10 with zero-point terms was off by 0.18 eV on average (8%), and missed our mark on the changes between like reactions (0.28 eV off, or about 100% of their mean size). On those molecules ωB97M-V (7%) and CCSD(T) (5%) met our marks. The highest step of one atom's removal didn't predict the measured activation energies of eight whole etches of Si and SiO₂, and missed our mark. Three of those, all by halogens or their atoms, had a stage for which no path to a stable product was found, and the other five were off by 0.8 eV on average (about 80%). RPBE has no dispersion term, so can put a state that dispersion binds, as it does a large adsorbed molecule, far too high. The methods' agreement is therefore also counted without it."}, {"for": ["none"], "about": "Plane-wave PAW DFT on slabs in the DFT code, with no zero-point terms. A learned potential proposed the structures, r²SCAN+rVV10 converged them, and any other method is a single point on those. Where 17 saddles from the same search were set against experiments, mostly for small molecules on silicon and metals, r²SCAN+rVV10's energy from the gas was off by 0.38 eV on average (70% of their mean size), and too low in 16. Against seven measured activation energies of eliminations from silanes, halodisilanes and germanes in the gas, r²SCAN+rVV10 with zero-point terms was off by 0.18 eV on average (8%), and missed our mark on the changes between like reactions (0.28 eV off, or about 100% of their mean size). On those molecules ωB97M-V (7%) and CCSD(T) (5%) met our marks. The highest step of one atom's removal didn't predict the measured activation energies of eight whole etches of Si and SiO₂, and missed our mark. Three of those, all by halogens or their atoms, had a stage for which no path to a stable product was found, and the other five were off by 0.8 eV on average (about 80%). RPBE has no dispersion term, so can put a state that dispersion binds, as it does a large adsorbed molecule, far too high. The methods' agreement is therefore also counted without it. A value “on a cluster” is a hybrid's on the slab, corrected to the named method on a cluster that is cut from it, and so isn't independent of that hybrid's."}], "members": [{"member": "H₂O", "note": "Its own record lists a doubt.", "r²SCAN+rVV10": -0.91, "HSE06-D3(BJ)": -0.79, "rev-vdW-DF2": -0.8, "RPBE": -0.06, "ωB97M-V": -0.86}, {"member": "none", "note": "Its own record lists a doubt.", "r²SCAN+rVV10": -0.38, "CCSD(T) on a cluster": -0.35, "HSE06-D3(BJ)": -0.32, "rev-vdW-DF2": -0.34, "RPBE": -0.06, "ωB97M-V": -0.37}], "agreement": {"margin": 0.03, "all methods but RPBE and CCSD(T) on a cluster": {"on_each_member's_sign": {"agree": 2, "disagree": 0}, "on_each_pair's_order": {"agree": 1, "disagree": 0}}, "all methods": {"on_each_member's_sign": {"agree": 2, "disagree": 0}, "on_each_pair's_order": {"agree": 0, "disagree": 0, "too_close_to_tell": 1}}, "HSE06-D3(BJ) against r²SCAN+rVV10": {"on_each_member's_sign": {"agree": 2, "disagree": 0}, "on_each_pair's_order": {"agree": 1, "disagree": 0}, "mean_difference": 0.09, "mean_absolute_difference_as_percent_of_the_mean_size": 14.0, "mean_absolute_difference_in_changes_between_members_as_percent_of_their_mean_size": 11.3}, "rev-vdW-DF2 against r²SCAN+rVV10": {"on_each_member's_sign": {"agree": 2, "disagree": 0}, "on_each_pair's_order": {"agree": 1, "disagree": 0}, "mean_difference": 0.075, "mean_absolute_difference_as_percent_of_the_mean_size": 11.6, "mean_absolute_difference_in_changes_between_members_as_percent_of_their_mean_size": 13.2}, "ωB97M-V against r²SCAN+rVV10": {"on_each_member's_sign": {"agree": 2, "disagree": 0}, "on_each_pair's_order": {"agree": 1, "disagree": 0}, "mean_difference": 0.03, "mean_absolute_difference_as_percent_of_the_mean_size": 4.7, "mean_absolute_difference_in_changes_between_members_as_percent_of_their_mean_size": 7.5}, "RPBE against r²SCAN+rVV10": {"on_each_member's_sign": {"agree": 2, "disagree": 0}, "on_each_pair's_order": {"agree": 0, "disagree": 0, "too_close_to_tell": 1}, "mean_difference": 0.585, "mean_absolute_difference_as_percent_of_the_mean_size": 90.7, "mean_absolute_difference_in_changes_between_members_as_percent_of_their_mean_size": 100.0}}}, {"quantity": "the reaction energy, in eV", "methods_and_checks": [{"for": ["H₂O"], "about": "Plane-wave PAW DFT on slabs in the DFT code, with no zero-point terms. A learned potential proposed the structures, r²SCAN+rVV10 converged them, and any other method is a single point on those. Where 17 saddles from the same search were set against experiments, mostly for small molecules on silicon and metals, r²SCAN+rVV10's energy from the gas was off by 0.38 eV on average (70% of their mean size), and too low in 16. Against seven measured activation energies of eliminations from silanes, halodisilanes and germanes in the gas, r²SCAN+rVV10 with zero-point terms was off by 0.18 eV on average (8%), and missed our mark on the changes between like reactions (0.28 eV off, or about 100% of their mean size). On those molecules ωB97M-V (7%) and CCSD(T) (5%) met our marks. The highest step of one atom's removal didn't predict the measured activation energies of eight whole etches of Si and SiO₂, and missed our mark. Three of those, all by halogens or their atoms, had a stage for which no path to a stable product was found, and the other five were off by 0.8 eV on average (about 80%). RPBE has no dispersion term, so can put a state that dispersion binds, as it does a large adsorbed molecule, far too high. The methods' agreement is therefore also counted without it. A relay comes back unchanged, so it can't change this energy. Any differences here only show which forms of the surface and the product each case's search found."}, {"for": ["none"], "about": "Plane-wave PAW DFT on slabs in the DFT code, with no zero-point terms. A learned potential proposed the structures, r²SCAN+rVV10 converged them, and any other method is a single point on those. Where 17 saddles from the same search were set against experiments, mostly for small molecules on silicon and metals, r²SCAN+rVV10's energy from the gas was off by 0.38 eV on average (70% of their mean size), and too low in 16. Against seven measured activation energies of eliminations from silanes, halodisilanes and germanes in the gas, r²SCAN+rVV10 with zero-point terms was off by 0.18 eV on average (8%), and missed our mark on the changes between like reactions (0.28 eV off, or about 100% of their mean size). On those molecules ωB97M-V (7%) and CCSD(T) (5%) met our marks. The highest step of one atom's removal didn't predict the measured activation energies of eight whole etches of Si and SiO₂, and missed our mark. Three of those, all by halogens or their atoms, had a stage for which no path to a stable product was found, and the other five were off by 0.8 eV on average (about 80%). RPBE has no dispersion term, so can put a state that dispersion binds, as it does a large adsorbed molecule, far too high. The methods' agreement is therefore also counted without it. A value “on a cluster” is a hybrid's on the slab, corrected to the named method on a cluster that is cut from it, and so isn't independent of that hybrid's. A relay comes back unchanged, so it can't change this energy. Any differences here only show which forms of the surface and the product each case's search found."}], "members": [{"member": "H₂O", "note": "Its own record lists a doubt.", "r²SCAN+rVV10": -1.59, "HSE06-D3(BJ)": -1.38, "rev-vdW-DF2": -1.43, "RPBE": -0.97, "ωB97M-V": -1.64}, {"member": "none", "note": "Its own record lists a doubt.", "r²SCAN+rVV10": -1.59, "CCSD(T) on a cluster": -1.57, "HSE06-D3(BJ)": -1.38, "rev-vdW-DF2": -1.43, "RPBE": -0.97, "ωB97M-V": -1.64}], "agreement": {"margin": 0.03, "all methods but RPBE and CCSD(T) on a cluster": {"on_each_member's_sign": {"agree": 2, "disagree": 0}, "on_each_pair's_order": {"agree": 0, "disagree": 0, "too_close_to_tell": 1}}, "all methods": {"on_each_member's_sign": {"agree": 2, "disagree": 0}, "on_each_pair's_order": {"agree": 0, "disagree": 0, "too_close_to_tell": 1}}, "HSE06-D3(BJ) against r²SCAN+rVV10": {"on_each_member's_sign": {"agree": 2, "disagree": 0}, "on_each_pair's_order": {"agree": 0, "disagree": 0, "too_close_to_tell": 1}, "mean_difference": 0.21, "mean_absolute_difference_as_percent_of_the_mean_size": 13.2, "mean_absolute_difference_in_changes_between_members_as_percent_of_their_mean_size": null}, "rev-vdW-DF2 against r²SCAN+rVV10": {"on_each_member's_sign": {"agree": 2, "disagree": 0}, "on_each_pair's_order": {"agree": 0, "disagree": 0, "too_close_to_tell": 1}, "mean_difference": 0.16, "mean_absolute_difference_as_percent_of_the_mean_size": 10.1, "mean_absolute_difference_in_changes_between_members_as_percent_of_their_mean_size": null}, "ωB97M-V against r²SCAN+rVV10": {"on_each_member's_sign": {"agree": 2, "disagree": 0}, "on_each_pair's_order": {"agree": 0, "disagree": 0, "too_close_to_tell": 1}, "mean_difference": -0.05, "mean_absolute_difference_as_percent_of_the_mean_size": 3.1, "mean_absolute_difference_in_changes_between_members_as_percent_of_their_mean_size": null}, "RPBE against r²SCAN+rVV10": {"on_each_member's_sign": {"agree": 2, "disagree": 0}, "on_each_pair's_order": {"agree": 0, "disagree": 0, "too_close_to_tell": 1}, "mean_difference": 0.62, "mean_absolute_difference_as_percent_of_the_mean_size": 39.0, "mean_absolute_difference_in_changes_between_members_as_percent_of_their_mean_size": null}}}]}